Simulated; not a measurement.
{"formula": "HfZrO4", "space_group": "Cmmm", "property": "pair of antisites", "of": {"defect": "Hf and Zr on each other's sites", "charge": 0}, "method": {"name": "r²SCAN supercell, relaxed in a fixed cell", "program": "dft", "known_error": "It wasn't checked against measurement; in seven tests a larger cell changed it by up to 0.34 eV, and may change it by more where the two atoms aren't neighbours or leave their sites."}, "notes": ["Two nearby atoms of unlike elements, from among Hf and Zr, were exchanged in a supercell of 96 atoms that repeats every 11.7 Å, and all atoms were relaxed in the fixed cell.", "Only the neutral defect was calculated, though in a crystal with a gap a charged one may cost less.", "The values leave out spin–orbit coupling.", "The remaining notes are on the crystal's structure and ground state.", "The gap in r²SCAN is typically 20 to 30% too narrow, by our tests."], "caution": "The crystal's structure or ground state is in some doubt; see the notes after the results.", "values": {"energy_to_exchange_two_nearby_atoms_eV": -0.01}, "structure": {"cell": {"a": 6.856, "b": 6.871, "c": 3.239}, "sites": [["Hf", "2a", 0, 0, 0], ["Zr", "2c", 0.5, 0, 0.5], ["O", "4g", 0.3043, 0, 0], ["O", "4j", 0, 0.1935, 0.5]], "relaxed_in": "r²SCAN", "starting_structure": "a calculated one from the Materials Project"}, "ground_state": {"method": "r²SCAN", "program": "dft", "energy_above_hull_meV_per_atom": 52, "magnetic_order": "none"}, "notes_on_the_results": {"notes": ["The pair is Hf–Zr (3.79 Å), whose exchange takes −0.01 eV. Since that is below zero, the crystal is lower with some atoms exchanged than in this order.", "The mean distance to the atoms that were nearest to each site goes from 2.09 to 2.11 Å with Zr on Hf's site and from 2.10 to 2.09 Å with Hf on Zr's site.", "The crystal's gap in r²SCAN is 4.20 eV, and the swap leaves no level deep in it, and no free electrons or holes.", "A learned potential (PET-OMat) gave DFT its first guess, and found no other low minimum by pushing the atoms around this pair, leaving aside any in which it goes back.", "The remaining notes are on the crystal's structure and ground state.", "Another structure of this formula, one from the Materials Project in space group I4_1md, lies 15 meV per atom below the crystal."]}, "run_times": {"this_property": ["The learned potential PET-OMat, relaxations of a supercell with an antisite pair (96 atoms, 1 defect position): 32 s on 16 vCPUs (Intel Xeon).", "r²SCAN relaxation in a fixed cell, 2 runs (96 atoms, 4 k-points): 1.9 min (3 steps) and 2.3 min (4 steps) on 16 vCPUs (AMD EPYC).", "r²SCAN single point, 3 runs (96 atoms): from 1.8 min (16 k-points) to 2.6 min (4 k-points, spin-polarised) on 16 vCPUs, summing to 6.6 min.", "r²SCAN single point, 2 runs (6 atoms): 2 s (64 k-points) and 4 s (256 k-points) on 4 vCPUs (AMD EPYC).", "Together these used 3.0 vCPU-hours.", "Its runs, timed or not, include those on the perfect crystal."]}}